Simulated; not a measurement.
{"film": "amorphous LaAlO₃", "guest": "Rh", "charge": "+1", "method": "Plane-wave PAW DFT in our DFT code, at Γ, in fixed periodic cells with one added atom of the guest. Many starts were proposed by a learned potential, and r²SCAN found every structure here, with a cutoff of 330 eV, coarse grids and a held total spin. Energies are single points at those structures, with a free spin and the program's search for lower electronic states, in r²SCAN, r²SCAN+rVV10 and PBEsol at 570 eV, and in HSE06 and DD-PBE0 at 510 eV. (The cutoffs are smooth, and the program's warnings quote their upper ends, 10% higher.) Another method may prefer another site, spin or path than r²SCAN's. DD-PBE0 is PBE0 with 1/ε∞ of exact exchange, here 0.29. A full shell with a wide gap was tested for a magnetic state only in r²SCAN. There is no spin–orbit coupling, and no thermal or zero-point term. A cell's highest filled and lowest empty Kohn–Sham levels are given where they lie at the guest, shifted for its images, which can put them outside the gap.", "cells": "The film is modelled by 6 periodic cells, with no surface, which were chosen from 8 for a low energy and a wide gap. First the learned potential PET-MAD-S 1.6 quenched them from the melt at a median rate of about 60 K/ps, with springs to keep hot anions from pairing. r²SCAN, in an earlier build of our DFT code, then aged each by keeping whichever of over 100 local disturbances lowered it, and r²SCAN+rVV10 relaxed it to zero stress. This record uses 2 of them.", "check_against_measurements": "This film and charge haven't been checked. In the method's main check, which it missed, singly charged ions' barriers in SiO₂ and As₂Se₃ were about a quarter too low. Six looser comparisons were from 56% too low to 31% too high, and four disputed or doubtful measurements were missed by factors of 2 to 9.", "known_errors": "Cells' barriers scatter by a median 21% of their mean. A missed chain leaves a barrier too high, and a missed site too low. Searched twice as hard from another seed, 11 barriers under 2.8 eV moved by a mean of 7% (37% at worst). Higher ones are usually too high: 11 moved by a mean of 12% (39% at worst), mostly downwards. The RPA, at r²SCAN's structures, differed from 113 full shells' barriers by a mean of 4%, and VASP's r²SCAN from 14 barriers by 1%. In cells four times as large, 9 barriers at charge +1 moved by a mean of 1.4%, and 3 other saddles weren't found again. Real films have rarer and deeper traps, and other defects, than a few small cells do.", "film_alone": {"atoms_in_a_cell": {"Al": 21, "La": 21, "O": 63}, "density_g_per_cm3": 4.99, "r²SCAN_permittivity_at_Γ_as_a_median_of_three_cells": {"static": 16.14, "optical": 3.48}, "gap_at_Γ_eV": {"r²SCAN": 4.15, "r²SCAN+rVV10": 4.06, "PBEsol": 3.61, "HSE06": 5.2, "DD-PBE0": 6.3}}, "definitions": "A cell's barrier is the highest top on the lowest chain of hops found that takes the guest from its lowest site to a site at least 10 Å away, and counts from the lowest site. The search, in r²SCAN, pulled the guest from the low sites in many directions, ran elastic bands between some of them, converged the saddles that mattered, and relaxed to both sides of each. The other methods were run only at the first site and r²SCAN's one or two highest tops, so they can miss their own highest. It's that atom's own barrier, with no field and no other defect. The charge is the whole cell's, and the barrier has no correction for its images. The film's strain energy is that of its atoms as they stand, with the guest taken away, over the untouched film. Its lasting change compares the last site with the first, each emptied and relaxed. Two of the film's atoms count as bonded up to 0.33 Å over their covalent radii's sum, unless both are Si, Ge, B or P and they share two or more N, O or C neighbours. A bond is listed as broken or made only if their distance also changes by over 0.5 Å, and a metal's contacts with metals, Si or Ge aren't listed.", "this_charge's_mean_energy_over_the_stablest_at_mid-gap_eV": {"r²SCAN": 0.0, "HSE06": 0.0}, "mean_barrier_eV": {"r²SCAN": 2.82, "r²SCAN+rVV10": 2.82, "PBEsol": 2.61, "HSE06": 2.86, "DD-PBE0": 2.9}, "methods_spread_percent_of_r²SCAN's": 10, "methods_agree_on_the_cells'_order": true, "rates": {"about": "log₁₀ of the rate a second of such a move, from each method's mean barrier, with an assumed prefactor of 10¹³ a second, no field, and the film and the charge unchanged. An error of 0.2 eV is 1.5 powers of ten at 400 °C.", "100 °C": {"r²SCAN": -25.1, "r²SCAN+rVV10": -25.1, "PBEsol": -22.3, "HSE06": -25.6, "DD-PBE0": -26.2, "r²SCAN's_slowest_and_fastest_cells": [-25.6, -24.5]}, "400 °C": {"r²SCAN": -8.1, "r²SCAN+rVV10": -8.1, "PBEsol": -6.5, "HSE06": -8.4, "DD-PBE0": -8.7, "r²SCAN's_slowest_and_fastest_cells": [-8.4, -7.8]}}, "by_cell": {"cell 1": {"search": "10 paths that a learned potential proposed, 394 pulls and 26 bands met 209 sites and 57 converged saddles, in 17,447 force calls, of which the last 4,242 gained little or nothing.", "barrier_eV": {"r²SCAN": 2.78, "r²SCAN+rVV10": 2.79, "PBEsol": 2.48, "HSE06": 2.79, "DD-PBE0": 2.84}, "r²SCAN": {"lowest_site": {"film's_bonds_changed": {"broken": {"La–O": 1}, "made": {"La–O": 1}}, "neighbours_Å": "O 2.11, O 2.13, O 2.13, O 2.14, La 2.87", "guest's_Bader_charge_e": 0.45, "cell's_moment_μB": 0, "highest_filled_level": {"over_the_film's_valence_edge_eV": 1.25, "share_on_the_guest": 0.78}, "lowest_empty_level": {"over_the_film's_valence_edge_eV": 3.55, "share_on_the_guest": 0.6}, "film's_strain_energy_eV": 1.4, "atoms_within_3.6_Å_of_the_guest_xyz": "O 1.57 -0.69 -1.24; O -1.14 -1.48 -1.02; O 1.36 1.16 1.16; O -1.71 0.92 0.89; Al -1.59 -0.31 -2.26; La 1.05 -2.66 -0.08; Al 1.41 0.39 -2.61; O 1.54 1.92 -1.81; Al -2.60 1.82 -0.33; O -0.30 -2.59 1.89; La 0.15 3.15 1.00; O -0.22 0.28 -3.31; La 3.26 0.68 -0.17; O -2.77 0.93 -1.82; Al -0.08 -1.40 3.15; Al -1.97 0.99 2.66"}, "highest_top": {"distance_from_the_lowest_site_Å": 5.1, "film's_bonds_changed_since_then": {"broken": {"La–O": 3}, "made": {"La–O": 2}}, "neighbours_Å": "O 2.02, O 2.09, O 2.10, La 2.63, La 2.85, La 2.86", "guest's_Bader_charge_e": 0.4, "cell's_moment_μB": 0, "highest_filled_level": {"over_the_film's_valence_edge_eV": 0.67, "share_on_the_guest": 0.7}, "lowest_empty_level": {"over_the_film's_valence_edge_eV": 2.09, "share_on_the_guest": 0.54}, "film's_strain_energy_eV": 2.23, "atoms_within_3.6_Å_of_the_guest_xyz": "O 0.03 1.84 0.83; O -1.99 -0.25 -0.60; O 2.08 0.15 0.29; La 1.49 -2.12 -0.44; Al 1.79 1.87 0.69; La -1.49 2.12 -1.17; La -2.17 -0.63 1.74; O -0.59 -2.45 1.35; Al -1.71 -1.00 -2.17; O -0.79 -2.44 -1.71; O -1.09 0.44 -2.98; O 1.79 -1.02 -2.76; O -2.75 1.99 0.86"}, "hops": [{"top_eV": 1.7, "neighbours_at_the_top_Å": "O 2.08, O 2.10, O 2.16, O 2.57, O 2.63, La 2.93", "next_site_eV": 0.03, "neighbours_there_Å": "O 2.11, O 2.13, O 2.14, O 2.14", "guest_moves_Å": 0.0, "film's_largest_move_Å": 0.3, "lesser_sites_passed": 1}, {"top_eV": 2.38, "neighbours_at_the_top_Å": "O 2.06, O 2.15, O 2.27, O 2.40, O 2.55, La 2.66, La 2.85", "next_site_eV": 0.97, "neighbours_there_Å": "O 2.06, O 2.10, O 2.10, O 2.11, Al 2.46, La 2.72, La 2.90, La 3.73", "guest_moves_Å": 3.6, "film's_largest_move_Å": 1.1, "lesser_sites_passed": 9}, {"top_eV": 2.69, "neighbours_at_the_top_Å": "O 2.05, O 2.10, O 2.10, La 2.71, La 2.88", "next_site_eV": 0.95, "neighbours_there_Å": "O 2.06, O 2.08, O 2.14, O 2.15, La 2.93, La 3.31", "guest_moves_Å": 2.5, "film's_largest_move_Å": 1.0, "lesser_sites_passed": 1}, {"top_eV": 2.78, "neighbours_at_the_top_Å": "O 2.02, O 2.09, O 2.10, La 2.63, La 2.85, La 2.86", "next_site_eV": 0.61, "neighbours_there_Å": "O 2.09, O 2.13, O 2.16, O 2.21, Al 2.51, La 2.95", "guest_moves_Å": 5.2, "film's_largest_move_Å": 1.2, "lesser_sites_passed": 4}, {"top_eV": 2.75, "neighbours_at_the_top_Å": "O 2.03, O 2.09, O 2.15, O 2.28, La 2.83, La 2.96", "next_site_eV": 1.12, "neighbours_there_Å": "O 2.04, O 2.08, O 2.12, O 2.18, La 2.86, La 2.86, La 2.93", "guest_moves_Å": 7.3, "film's_largest_move_Å": 0.7, "lesser_sites_passed": 6}, {"top_eV": 2.21, "neighbours_at_the_top_Å": "O 2.04, O 2.08, O 2.10, O 2.52, La 2.68", "next_site_eV": 0.95, "neighbours_there_Å": "O 2.04, O 2.12, O 2.14, O 2.30, La 2.58", "guest_moves_Å": 3.7, "film's_largest_move_Å": 1.3, "lesser_sites_passed": 5}], "film's_bonds_changed_at_the_end": {"broken": {"La–O": 3}, "made": {"La–O": 5}}, "lasting_change_in_the_film_eV": 0.0}}, "cell 2": {"search": "13 paths that a learned potential proposed, 263 pulls and 21 bands met 186 sites and 69 converged saddles, in 14,293 force calls, of which the last 4,940 gained little or nothing.", "barrier_eV": {"r²SCAN": 2.86, "r²SCAN+rVV10": 2.86, "PBEsol": 2.74, "HSE06": 2.93, "DD-PBE0": 2.97}, "r²SCAN": {"lowest_site": {"film's_bonds_changed": {"broken": {"La–O": 3}, "made": {"La–O": 4}}, "neighbours_Å": "O 1.97, O 2.07, O 2.10, O 2.15, La 2.73", "guest's_Bader_charge_e": 0.45, "cell's_moment_μB": 0, "highest_filled_level": {"over_the_film's_valence_edge_eV": 1.41, "share_on_the_guest": 0.67}, "film's_strain_energy_eV": 1.81, "atoms_within_3.6_Å_of_the_guest_xyz": "O -0.09 -0.66 -1.86; O 2.05 0.18 -0.16; O -2.09 -0.06 0.12; O -0.14 1.00 1.90; Al -1.69 0.18 1.83; La 0.80 2.60 0.31; Al 2.61 -1.33 0.57; La -1.95 1.09 -2.03; O 1.52 -2.17 1.69; La 2.23 0.50 -2.55; O -0.90 3.10 -1.17"}, "highest_top": {"distance_from_the_lowest_site_Å": 7.3, "film's_bonds_changed_since_then": {"broken": {"La–O": 4}, "made": {"Al–O": 1, "La–O": 4}}, "neighbours_Å": "O 1.99, O 2.08, O 2.17, La 2.73, La 2.76", "guest's_Bader_charge_e": 0.48, "cell's_moment_μB": 0.0, "guest's_Hirshfeld_moment_μB": 0.02, "highest_filled_level": {"over_the_film's_valence_edge_eV": 0.72, "share_on_the_guest": 0.59}, "lowest_empty_level": {"over_the_film's_valence_edge_eV": 2.19, "share_on_the_guest": 0.63}, "film's_strain_energy_eV": 2.6, "atoms_within_3.6_Å_of_the_guest_xyz": "O 1.33 1.32 -0.66; O 0.04 -0.53 -2.01; O -1.06 -0.89 1.67; La 2.57 -0.90 -0.23; La -2.47 1.22 0.02; Al 0.55 2.17 -1.95; O -2.43 -1.72 -0.46; O -1.23 1.89 -2.12; O 1.08 -2.96 -0.35; Al -1.17 0.32 -2.99; Al -0.36 -0.33 3.23; Al -2.16 -2.19 1.18; O 0.95 0.85 3.19; La -0.63 -2.95 -1.92"}, "hops": [{"top_eV": 1.96, "neighbours_at_the_top_Å": "O 1.93, O 2.10, O 2.57, La 2.87, Al 3.00, La 3.21", "next_site_eV": 0.39, "neighbours_there_Å": "O 2.00, O 2.13, O 2.13, O 2.15, La 2.83", "guest_moves_Å": 2.4, "film's_largest_move_Å": 0.6}, {"top_eV": 2.52, "neighbours_at_the_top_Å": "O 1.96, O 1.98, O 2.16, La 2.76", "next_site_eV": 0.89, "neighbours_there_Å": "O 2.04, O 2.05, O 2.15, O 2.19, Al 2.47, La 2.83", "guest_moves_Å": 3.9, "film's_largest_move_Å": 1.3, "lesser_sites_passed": 7}, {"top_eV": 2.2, "neighbours_at_the_top_Å": "O 2.03, O 2.10, O 2.22, La 2.64, La 2.94", "next_site_eV": 1.09, "neighbours_there_Å": "O 2.03, O 2.06, O 2.09, La 2.79", "guest_moves_Å": 3.3, "film's_largest_move_Å": 0.8, "lesser_sites_passed": 3}, {"top_eV": 2.08, "neighbours_at_the_top_Å": "O 1.93, O 2.12, O 2.27, Al 2.46, La 2.71", "next_site_eV": 1.14, "neighbours_there_Å": "O 1.98, O 2.14, O 2.14, O 2.20, Al 2.41, La 2.68, La 2.99", "guest_moves_Å": 3.0, "film's_largest_move_Å": 0.6, "lesser_sites_passed": 1}, {"top_eV": 2.86, "neighbours_at_the_top_Å": "O 1.99, O 2.08, O 2.17, La 2.73, La 2.76", "next_site_eV": 1.06, "neighbours_there_Å": "O 2.03, O 2.05, O 2.09, O 2.14, La 2.81", "guest_moves_Å": 4.8, "film's_largest_move_Å": 1.7, "lesser_sites_passed": 10}, {"top_eV": 2.54, "neighbours_at_the_top_Å": "O 1.99, O 2.00, O 2.07, La 2.71, La 2.96", "next_site_eV": 1.95, "neighbours_there_Å": "O 2.07, O 2.07, O 2.10, O 2.23, La 2.55, La 2.81", "guest_moves_Å": 1.8, "film's_largest_move_Å": 1.4, "lesser_sites_passed": 3}], "film's_bonds_changed_at_the_end": {"broken": {"La–O": 7}, "made": {"La–O": 3}}, "lasting_change_in_the_film_eV": -0.37}}}, "run_times": ["further relaxations at one charge, in r²SCAN at the searches' cutoff, in our DFT code, 2 runs (106 atoms): 96 to 115 s each on one H100.", "a stretch of the search for hops, in r²SCAN at the searches' cutoff, in our DFT code, 4 runs (106 atoms): 447 to 1,457 s each on one H100.", "searches for saddles and their ends with a learned potential, and not DFT, 4 runs (106 atoms): 595 to 694 s each on one shared H100.", "saddles from proposed paths, in r²SCAN at the searches' cutoff, in our DFT code, 2 runs (106 atoms): 283 to 394 s each on one H100.", "bands that could complete a lower chain, in r²SCAN at the searches' cutoff, in our DFT code, 2 runs (106 atoms): 43 to 69 s each on one H100.", "single points in r²SCAN, with the search for lower states, in our DFT code, 7 runs (105 to 106 atoms): 64 to 1,713 s each on 8 vCPUs (AMD EPYC 9755).", "single points in r²SCAN, then r²SCAN+rVV10, then PBEsol, with the search for lower states, in our DFT code, 5 runs (106 atoms): 281 to 788 s each on 8 vCPUs (AMD EPYC 9755).", "single points in HSE06, then DD-PBE0, with the search for lower states, in our DFT code, 5 runs (106 atoms): 30 to 101 s each on one H100.", "relaxations of the film with the guest taken out, in r²SCAN at the searches' cutoff, in our DFT code, 2 runs (105 atoms): 340 to 418 s each on 4 vCPUs (AMD EPYC 9755)."]}